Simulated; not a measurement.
{"formula": "RbCr(SO4)2", "space_group": "P-3", "property": "refractive index and optical absorption", "method": {"name": "r²SCAN+U by independent particles, moved to HSE06's gap, without excitons, local fields, phonons or spin–orbit coupling", "program": "dft", "known_error": "We have no test on magnets, and in our tests on 54 other crystals with direct gaps over 1.2 eV, it missed the refractive index measured below the gap by 3% on average."}, "notes": ["In a magnet one shift for all transitions is crude, and those within an ion's own shell, which colour many such crystals, are missing.", "The onsets share the error of HSE06's gap. In our tests on 44 magnetic insulators of 3d metals, HSE06 missed the measured gap, mostly an edge of absorption, by 0.7 eV on average, and was usually too wide.", "The remaining notes are on the crystal's structure and ground state.", "In our tests on oxides, the gap in r²SCAN with a U missed measured ones by 0.5 eV on average, and was about as often too wide as too narrow.", "r²SCAN+U can choose the wrong magnetic order, or give one to a crystal that really has none."], "caution": "The crystal's structure or ground state is in some doubt; see the notes after the results.", "structure": {"cell": {"a": 4.8, "c": 8.377}, "sites": [["Rb", "1a", 0, 0, 0], ["Cr", "1b", 0, 0, 0.5], ["S", "2d", "1/3", "2/3", 0.3], ["O", "2d", "1/3", "2/3", 0.1268], ["O", "6g", 0.0626, 0.3569, 0.3592]], "relaxed_in": "r²SCAN+U (U = 1 eV on Cr)", "starting_structure": "a calculated one from the Open Quantum Materials Database"}, "values": {"refractive_index_at_long_wavelengths": 1.65, "electronic_permittivity": 2.71, "refractive_index_at_589_nm": 1.67, "refractive_index_at_589_nm_by_polarisation": {"across c": 1.66, "along c": 1.67}, "birefringence_at_long_wavelengths": 0.003, "birefringence_at_589_nm": 0.003, "abbe_number": 48, "onset_of_direct_absorption_at_1_per_μm_eV": 5.06, "onset_above_band_gap_eV": 0.05, "onset_of_direct_absorption_at_10_per_μm_eV": 5.31, "direct_absorption_at_589_nm_per_μm": 0, "efficiency_of_an_ideal_solar_cell_0.5_μm_thick_by_direct_absorption_percent": 0.0}, "ground_state": {"method": "r²SCAN+U", "program": "dft", "energy_above_hull_meV_per_atom": 0, "magnetic_order": "ferromagnetic", "kind_of_order_is_decided_in_this_method": false}, "notes_on_the_results": {"notes": ["Every transition is moved up by 1.57 eV, which makes the least direct gap 5.04 eV, as in HSE06. The band gap in HSE06 is 5.01 eV, and without phonons nothing is absorbed between the two.", "The transition across r²SCAN+U's least direct gap, at L, is forbidden or nearly so: its Kane energy 2|p|²/m is under 0.01 eV. The first transition at that point whose mean Kane energy is 1 eV or more lies 2.94 eV higher.", "The polarisations' onsets lie close together: their spread, from where one reaches 1 per μm to where all do, is 0.02 eV.", "Up to 12 eV, the mean ε₂, smoothed, has 5 peaks, of which the lowest in energy and the most prominent are 0.59 at 5.4 eV, 1.4 at 6.1 eV, 2.0 at 6.9 eV and 2.0 at 9.1 eV.", "The remaining notes are on the crystal's structure and ground state.", "The magnetic order is undecided, since the lowest states are too close to rank with confidence."]}, "run_times": {"this_property": ["HSE06 single point with band energies (12 atoms, 36 k-points, bands at 4 k-points, spin-polarised): 13 s on 16 vCPUs (AMD EPYC).", "r²SCAN+U single point with independent-particle optics, 2 runs (12 atoms, 8×8×8 k-mesh, spin-polarised): 30 s (1 k-point for the optics, 25 empty bands) and 5.3 min (42 empty bands) on 16 vCPUs (AMD EPYC).", "Together these used 97 vCPU-minutes."]}}